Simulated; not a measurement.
{"formula": "NiCu5Al2", "space_group": "P4/mmm", "property": "electric field gradients and quadrupole couplings", "method": {"name": "r²SCAN", "program": "our DFT code", "known_error": "In our tests on 74 crystals, 83 quadrupole couplings of various elements lay typically 10% from the measured ones, and within 25% four times in five, though small ones can be far off."}, "notes": ["The gradients are for atoms at rest. Vzz is the tensor's principal value of largest size. A coupling is the size of eQVzz/h, for the isotope's tabulated quadrupole moment Q (Stone, IAEA, INDC(NDS)-0833, 2021). A site's number counts its element's sites in the structure's order.", "The gradient at Ni is less sure than the known error says. In our repeats of gradients over 0.3 × 10²¹ V/m² that passed our other checks, our DFT code's and VASP's sizes differed by over a quarter at 17 of 48 sites of Ni and 12 of 44 of Ir, against 4% of all others."], "caution": "Some of these results are doubtful; see the notes after them.", "values": {"sites": {"Ni": {"Vzz_1e21_V_per_m2": -4.64, "asymmetry": 0.0, "isotope": "61Ni", "quadrupole_coupling_size_MHz": 18.2, "highest_NQR_line_MHz": 9.09}, "Cu1": {"Vzz_1e21_V_per_m2": -4.06, "asymmetry": 0.0, "Vzz_axis": "along c", "isotope": "63Cu", "quadrupole_coupling_size_MHz": 21.6, "highest_NQR_line_MHz": 10.8}, "Cu2": {"Vzz_1e21_V_per_m2": -0.75, "asymmetry": 0.05, "Vzz_axis": "at right angles to c", "isotope": "63Cu", "quadrupole_coupling_size_MHz": 3.97, "highest_NQR_line_MHz": 1.98}, "Al1": {"Vzz_1e21_V_per_m2": -0.13, "asymmetry": 0.0, "isotope": "27Al", "quadrupole_coupling_size_MHz": 0.457, "highest_NQR_line_MHz": 0.137}, "Al2": {"Vzz_1e21_V_per_m2": 0.52, "asymmetry": 0.0, "isotope": "27Al", "quadrupole_coupling_size_MHz": 1.85, "highest_NQR_line_MHz": 0.554}}}, "structure": {"cell": {"a": 3.554, "c": 7.503}, "sites": [["Ni", "1a", 0, 0, 0], ["Cu", "1d", 0.5, 0.5, 0.5], ["Cu", "4i", 0, 0.5, 0.2491], ["Al", "1b", 0, 0, 0.5], ["Al", "1c", 0.5, 0.5, 0]], "relaxed_in": "r²SCAN", "starting_structure": "a calculated one from the Open Quantum Materials Database"}, "ground_state": {"method": "r²SCAN", "program": "our DFT code", "energy_above_hull_meV_per_atom": 41, "magnetic_order": "none"}, "notes_on_the_results": {"notes": ["By Löwdin's projections, Cu1's d orbitals hold 9.75 electrons, and dxy + dx²−y² − (dxz + dyz)/2 − dz² is −0.04, with z along the axis of Vzz; Cu2's d orbitals hold 9.74 electrons, and dxy + dx²−y² − (dxz + dyz)/2 − dz² is −0.01, with z along the axis of Vzz. These counts move charge from anions to cations, so they compare only between sites with like neighbours, and to about 0.03 electron. A positive imbalance makes Vzz more positive, but uneven p orbitals, which aren't counted, often outweigh it.", "At Ni, Al1 and Al2, a coarser mesh of k-points may change the gradient by up to a quarter, or by 0.04 × 10²¹ V/m² where it is small.", "The remaining notes are on the crystal's structure and ground state.", "The crystal's relaxation moved far from the starting structure."]}, "run_times": {"this_property": ["Our DFT code, r²SCAN single point with electric field gradients (8 atoms, 4,046 k-points): 29 s on 16 vCPUs (Intel Xeon).", "Our DFT code, r²SCAN single point with electric field gradients (8 atoms, 1,960 k-points): 47 s on 4 vCPUs (Intel Xeon).", "Our DFT code, r²SCAN single point (8 atoms, 968 k-points): 35 s on 4 vCPUs (Intel Xeon).", "Together these used 13 vCPU-minutes."]}}